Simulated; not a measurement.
{"formula": "Ba2Zn3Sb2O2", "space_group": "I4/mmm", "property": "dielectric response", "method": {"name": "r²SCAN perturbation theory, at 0 K", "program": "dft", "known_error": "In our tests against measurements, in r²SCAN, electronic permittivities were typically 5% off (81 crystals)."}, "notes": ["HSE06, or a U, can also open a gap in a crystal that is really a metal, and an insulator's response then doesn't apply to it.", "The remaining notes are on the crystal's structure and ground state.", "The ground state's two gaps alone don't show whether spin–orbit coupling has inverted the bands."], "caution": "The crystal's structure or ground state is in some doubt; see the notes after the results.", "values": {"static_permittivity": null, "electronic_permittivity": null, "ionic_permittivity": null, "refractive_index": null, "principal_refractive_indices": null, "birefringence": null, "reflectance_below_the_gap": null, "electronic_polarisability_Å3_per_formula_unit": null, "static_permittivity_tensor": null, "electronic_permittivity_tensor": null, "born_charges_e": null, "infrared_active_frequencies_cm-1": null, "permittivity_that_each_adds": null, "other_optical_frequencies_cm-1": null, "highest_polar_longitudinal_frequency_cm-1": null}, "structure": {"cell": {"a": 4.298, "c": 20.866}, "sites": [["Ba", "4e", 0, 0, 0.4174], ["Zn", "2a", 0, 0, 0], ["Zn", "4d", 0, 0.5, 0.25], ["Sb", "4e", 0, 0, 0.171], ["O", "4c", 0, 0.5, 0]], "relaxed_in": "r²SCAN", "starting_structure": "a calculated one from the Alexandria database"}, "ground_state": {"method": "r²SCAN", "program": "dft", "energy_above_hull_meV_per_atom": 65, "magnetic_order": "none"}, "notes_on_the_results": {"notes": ["No permittivity is given. In r²SCAN the crystal has no gap, so it screens a steady field completely.", "The crystal has no gap in r²SCAN, and a separate run found one of 0.31 eV in HSE06. Band gap in HSE06, with spin–orbit coupling: 0.05 eV, against 0.31 eV without it. With it the least direct gap is 0.12 eV.", "The remaining notes are on the crystal's structure and ground state.", "The ground state's bands, in r²SCAN, touch or overlap only slightly, and that functional can close a real gap."]}}